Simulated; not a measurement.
{"formula": "Cu4Au3Al", "space_group": "Immm", "property": "electric field gradients and quadrupole couplings", "method": {"name": "r²SCAN", "program": "dft", "known_error": "These runs use's own PAW data, which differ from the ground state's."}, "notes": ["The gradients are for atoms at rest. Vzz is the tensor's principal value of largest size. A coupling is the size of eQVzz/h, for the isotope's tabulated quadrupole moment Q (Stone, IAEA, INDC(NDS)-0833, 2021). A site's number counts its element's sites in the structure's order.", "Spin–orbit coupling is left out, which can move the gradients at and beside Au. In our tests it moved some heavy elements' by next to nothing, and Bi's in Bi₂Se₃ by over half."], "caution": "Some of these results are doubtful; see the notes after them.", "values": {"sites": {"Cu1": {"Vzz_1e21_V_per_m2": 0.63, "asymmetry": 0.67, "isotope": "63Cu", "quadrupole_coupling_size_MHz": 3.33, "highest_NQR_line_MHz": 1.78}, "Cu2": {"Vzz_1e21_V_per_m2": 1.28, "asymmetry": 0.86, "isotope": "63Cu", "quadrupole_coupling_size_MHz": 6.8, "highest_NQR_line_MHz": 3.8}, "Au1": {"Vzz_1e21_V_per_m2": -10.2, "asymmetry": 0.7, "Vzz_axis": "along c", "isotope": "197Au", "quadrupole_coupling_size_MHz": 136, "highest_NQR_line_MHz": 73.1}, "Au2": {"Vzz_1e21_V_per_m2": -6.23, "asymmetry": 0.82, "Vzz_axis": "along b", "isotope": "197Au", "quadrupole_coupling_size_MHz": 82.4, "highest_NQR_line_MHz": 45.6}, "Al": {"Vzz_1e21_V_per_m2": 0.62, "asymmetry": 0.5, "isotope": "27Al", "quadrupole_coupling_size_MHz": 2.18, "highest_NQR_line_MHz": 0.627}}}, "structure": {"cell": {"a": 3.633, "b": 3.97, "c": 15.635}, "sites": [["Cu", "4i", 0, 0, 0.246], ["Cu", "4j", 0.5, 0, 0.1331], ["Au", "2a", 0, 0, 0], ["Au", "4j", 0.5, 0, 0.3684], ["Al", "2c", 0.5, 0.5, 0]], "relaxed_in": "r²SCAN", "starting_structure": "a calculated one from the Alexandria database"}, "ground_state": {"method": "r²SCAN", "program": "dft", "energy_above_hull_meV_per_atom": 14, "magnetic_order": "none"}, "notes_on_the_results": {"notes": ["By Löwdin's projections in the DFT code, Au1's d orbitals hold 9.66 electrons, and dxy + dx²−y² − (dxz + dyz)/2 − dz² is −0.06, with z along the axis of Vzz; Au2's d orbitals hold 9.70 electrons, and dxy + dx²−y² − (dxz + dyz)/2 − dz² is −0.02, with z along the axis of Vzz. These counts move charge from anions to cations, so they compare only between sites with like neighbours, and to about 0.03 electron. A positive imbalance makes Vzz more positive, but uneven p orbitals, which aren't counted, often outweigh it.", "The gradient at Au1 and Au2 is less sure than the known error says. Those of linear gold(I) were 11 to 38% too small, and those of square-planar gold(III) up to 1.9 mm/s off, most of all where the measured one is near zero.", "At Cu1, Cu2 and Al, a coarser mesh of k-points may change the gradient by up to a quarter, or by 0.04 × 10²¹ V/m² where it is small.", "Where the asymmetry is near 1, Vzz's sign and axis say little."]}, "run_times": {"this_property": ["r²SCAN single point with electric field gradients (8 atoms, 4,096 k-points): 2.9 min on 4 vCPUs (Intel Xeon).", "r²SCAN single point with electric field gradients on a coarser k-mesh as a check (8 atoms, 1,600 k-points): 66 s on 4 vCPUs (Intel Xeon).", "r²SCAN single point (8 atoms, 800 k-points): 54 s on 4 vCPUs (Intel Xeon).", "Together these used 20 vCPU-minutes."]}}